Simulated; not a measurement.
{"formula": "AgCuBr6", "space_group": "P-1", "property": "band gap", "method": {"name": "HSE06, without phonons or spin–orbit coupling", "program": "dft", "known_error": "In our tests on 44 magnetic insulators of 3d metals, HSE06 missed the measured gap, mostly an edge of absorption, by 0.7 eV on average, and was usually too wide."}, "notes": ["Whether the gap is direct is judged in the zone of the magnetic cell, which is twice as large as the crystal's primitive cell and folds its bands.", "HSE06 can hold up moments and open a false gap in a compound of more than divalent copper that is really a metal.", "The remaining notes are on the crystal's structure and ground state.", "r²SCAN binds monovalent Cu in halides too weakly against divalent Cu and the metal, by 0.3 to 0.5 eV for each Cu atom in our tests against measurement. So it makes the real CuCl, CuBr and CuI unstable, and halides with less Cu too stable.", "A non-collinear magnetic order, of which none was calculated, may be lower.", "r²SCAN+rVV10 can choose the wrong magnetic order, or give one to a crystal that really has none."], "caution": "The crystal's structure or ground state is in some doubt; see the notes after the results.", "structure": {"cell": {"a": 6.454, "b": 7.089, "c": 7.183, "alpha": 121.12, "beta": 107.05, "gamma": 102.38}, "sites": [["Ag", "1a", 0, 0, 0], ["Cu", "1c", 0, 0.5, 0], ["Br", "2i", 0.0576, 0.1904, 0.5457], ["Br", "2i", 0.3055, 0.4424, 0.2223], ["Br", "2i", 0.3159, 0.8482, 0.1023]], "relaxed_in": "r²SCAN+rVV10", "starting_structure": "a calculated one from the Alexandria database"}, "values": {"band_gap_eV": 1.13, "gap_type": "indirect", "least_direct_gap_eV": 1.22, "sizes_of_the_largest_moments_within_atomic_spheres_μB": {"Cu": 0.56, "Ag": 0.29, "Br": 0.19}}, "ground_state": {"method": "r²SCAN+rVV10", "program": "dft", "energy_above_hull_meV_per_atom": 64, "band_gap_eV": 0.33, "magnetic_order": "antiferromagnetic"}, "notes_on_the_results": {"notes": ["The remaining notes are on the crystal's structure and ground state.", "The crystal's relaxation moved far from the starting structure."]}, "run_times": {"this_property": ["HSE06 single point with band energies (16 atoms, 18 k-points, bands at 11 k-points, spin-polarised): 89 s on 16 vCPUs (AMD EPYC)."]}}